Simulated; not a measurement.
{"formula": "Mg3(AsO4)2", "space_group": "P2_1/c", "property": "phonon spectrum", "method": {"name": "harmonic phonons by finite displacements in r²SCAN", "program": "The DFT code for the forces and phonopy 4.13 for the interpolation, with our own scripts for the force constants and sums", "known_error": "In our tests of r²SCAN on insulators without moments, the highest optical frequency at Γ, without any longitudinal shift, was typically 1.3% from the measured one (91 crystals) and the entropy at 298 K 1.2% (62), with nine in ten within about 6 and 4%, but one soft polar mode was 30% too low."}, "notes": ["The force constants are from frozen waves at 8 distinct wavevectors, on a superlattice that is at least 10 Å across.", "The LO–TO splitting is from Born charges and ε∞ found by perturbation theory with r²SCAN.", "The optical frequencies at Γ are without the shift of the longitudinal modes.", "The sums over the modes are given whether or not the crystal survives to each temperature, and leave out anharmonicity and thermal expansion.", "An instability between the calculated wavevectors could be missed, as could a weak one to a uniform strain.", "The Debye temperature is that of a Debye spectrum with the same mean frequency, and can lie far from the usual one, which rests on the sound waves.", "The dispersion's lines are in the reciprocal axes of the conventional cell, and run from Γ up to the wave that doubles the primitive cell. A point with * is interpolated, which is least sure for the lowest branches, and can make a real mode imaginary. At ζ = 0 the longitudinal modes have their shift for that direction.", "Wavevectors q are in the reciprocal axes of the conventional cell.", "The remaining notes are on the crystal's structure and ground state.", "The gap in r²SCAN is typically 20 to 30% too narrow, by our tests."], "caution": "The crystal's structure or ground state is in some doubt; see the notes after the results.", "values": {"has_imaginary_modes": false, "highest_frequency_cm-1": 951, "optical_frequencies_at_gamma_cm-1": [93, 104, 113, 119, 134, 135, 139, 143, 156, 162, 170, 175, 185, 207, 216, 225, 228, 232, 236, 258, 258, 261, 263, 268, 283, 289, 301, 304, 304, 316, 325, 328, 334, 341, 350, 355, 357, 362, 371, 389, 404, 407, 410, 413, 443, 445, 453, 467, 468, 479, 487, 492, 494, 505, 512, 524, 532, 556, 564, 783, 792, 799, 837, 845, 849, 849, 849, 858, 866, 878, 884, 892, 901, 905, 933], "highest_longitudinal_frequency_at_gamma_cm-1": 951, "frequencies_at_zone_boundary_cm-1": {"q = (1/2, 0, 0)": [54, 68, 100, 122, 124, 124, 130, 139, 151, 160, 162, 181, 184, 186, 192, 192, 197, 202, 222, 225, 232, 235, 241, 254, 258, 262, 268, 271, 278, 283, 295, 297, 316, 337, 342, 344, 356, 357, 361, 377, 384, 391, 393, 399, 408, 420, 421, 438, 439, 450, 469, 470, 475, 480, 481, 503, 509, 511, 523, 544, 544, 574, 783, 798, 804, 806, 842, 844, 859, 862, 867, 872, 901, 904, 909, 910, 926, 945], "q = (0, 1/2, 0)": [60, 60, 69, 69, 99, 99, 122, 122, 135, 135, 153, 153, 177, 177, 190, 190, 196, 196, 210, 210, 246, 246, 258, 258, 260, 260, 284, 284, 291, 291, 303, 303, 320, 320, 337, 337, 346, 346, 359, 359, 369, 369, 389, 389, 408, 408, 435, 435, 458, 458, 471, 471, 478, 478, 496, 496, 517, 517, 538, 538, 569, 569, 791, 791, 829, 829, 846, 846, 853, 853, 874, 874, 884, 884, 902, 902, 922, 922], "q = (0, 0, 1/2)": [63, 63, 72, 72, 105, 105, 121, 121, 136, 136, 145, 145, 168, 168, 187, 187, 201, 201, 212, 212, 246, 246, 253, 253, 276, 276, 280, 280, 292, 292, 309, 309, 317, 317, 336, 336, 347, 347, 360, 360, 370, 370, 400, 400, 409, 409, 428, 428, 450, 450, 469, 469, 480, 480, 491, 491, 519, 519, 533, 533, 577, 577, 788, 788, 818, 818, 846, 846, 854, 854, 867, 867, 887, 887, 899, 899, 936, 936], "q = (0, 1/2, 1/2)": [71, 71, 96, 96, 99, 99, 112, 112, 140, 140, 146, 146, 174, 174, 177, 177, 199, 199, 225, 225, 236, 236, 250, 250, 274, 274, 276, 276, 292, 292, 308, 308, 329, 329, 331, 331, 344, 344, 348, 348, 367, 367, 390, 390, 417, 417, 431, 431, 456, 456, 476, 476, 476, 476, 503, 503, 508, 508, 541, 541, 570, 570, 796, 796, 815, 815, 846, 846, 853, 853, 869, 869, 889, 889, 899, 899, 932, 932], "q = (1/2, 1/2, 0)": [81, 81, 102, 102, 124, 124, 130, 130, 156, 156, 167, 167, 186, 186, 198, 198, 211, 211, 221, 221, 225, 225, 245, 245, 262, 262, 271, 271, 285, 285, 301, 301, 323, 323, 338, 338, 353, 353, 367, 367, 382, 382, 384, 384, 417, 417, 438, 438, 454, 454, 474, 474, 477, 477, 490, 490, 513, 513, 528, 528, 559, 559, 793, 793, 801, 801, 843, 843, 858, 858, 873, 873, 894, 894, 921, 921, 931, 931], "q = (1/2, 0, 1/2)": [93, 93, 104, 104, 121, 121, 138, 138, 155, 155, 171, 171, 183, 183, 198, 198, 207, 207, 220, 220, 231, 231, 235, 235, 261, 261, 276, 276, 284, 284, 300, 300, 313, 313, 335, 335, 351, 351, 377, 377, 382, 382, 399, 399, 410, 410, 423, 423, 450, 450, 460, 460, 492, 492, 501, 501, 510, 510, 536, 536, 557, 557, 790, 790, 806, 806, 843, 843, 857, 857, 869, 869, 897, 897, 917, 917, 937, 937], "q = (1/2, 1/2, 1/2)": [101, 101, 111, 111, 116, 116, 136, 136, 162, 162, 163, 163, 185, 185, 190, 190, 201, 201, 223, 223, 232, 232, 252, 252, 259, 259, 269, 269, 289, 289, 294, 294, 319, 319, 339, 339, 354, 354, 359, 359, 379, 379, 388, 388, 405, 405, 447, 447, 458, 458, 462, 462, 485, 485, 502, 502, 510, 510, 537, 537, 550, 550, 794, 794, 802, 802, 842, 842, 857, 857, 869, 869, 899, 899, 926, 926, 927, 927]}, "dispersion_cm-1": {"(ζ, 0, 0)": {"ζ = 0": [0, 0, 0, 93, 104, 113, 119, 135, 135, 139, 143, 156, 162, 170, 175, 185, 207, 216, 225, 228, 232, 237, 258, 258, 261, 263, 275, 284, 289, 304, 304, 306, 316, 325, 328, 334, 341, 350, 355, 362, 371, 389, 397, 404, 407, 412, 443, 445, 453, 458, 467, 468, 482, 487, 492, 505, 511, 512, 524, 532, 556, 564, 783, 792, 799, 837, 845, 849, 849, 852, 858, 878, 879, 892, 901, 905, 933, 951], "ζ = 1/4*": [43, 56, 103, 110, 121, 125, 128, 142, 146, 153, 155, 161, 165, 168, 185, 192, 196, 198, 207, 221, 228, 239, 244, 250, 260, 270, 272, 282, 292, 295, 300, 303, 323, 324, 330, 342, 356, 358, 361, 366, 372, 379, 398, 410, 413, 416, 428, 433, 445, 453, 465, 467, 481, 486, 496, 496, 509, 516, 522, 539, 550, 571, 783, 794, 801, 820, 844, 846, 853, 853, 870, 875, 892, 898, 904, 908, 929, 948], "ζ = 1/2": [54, 68, 100, 122, 124, 124, 130, 139, 151, 160, 162, 181, 184, 186, 192, 192, 197, 202, 222, 225, 232, 235, 241, 254, 258, 262, 268, 271, 278, 283, 295, 297, 316, 337, 342, 344, 356, 357, 361, 377, 384, 391, 393, 399, 408, 420, 421, 438, 439, 450, 469, 470, 475, 480, 481, 503, 509, 511, 523, 544, 544, 574, 783, 798, 804, 806, 842, 844, 859, 862, 867, 872, 901, 904, 909, 910, 926, 945]}, "(0, ζ, 0)": {"ζ = 0": [0, 0, 0, 94, 104, 113, 119, 134, 136, 139, 143, 156, 162, 170, 175, 187, 207, 216, 225, 228, 232, 236, 258, 261, 261, 264, 268, 283, 301, 304, 304, 304, 316, 325, 330, 333, 341, 350, 355, 357, 364, 371, 389, 407, 410, 413, 421, 445, 448, 453, 467, 468, 479, 492, 494, 495, 512, 524, 532, 542, 556, 584, 783, 799, 823, 837, 845, 849, 849, 857, 866, 878, 883, 883, 901, 905, 911, 933], "ζ = 1/4*": [32, 36, 56, 89, 102, 102, 110, 133, 134, 141, 153, 156, 164, 176, 178, 189, 203, 211, 215, 217, 235, 248, 256, 258, 260, 265, 273, 283, 293, 299, 304, 306, 315, 327, 333, 335, 340, 354, 354, 360, 367, 368, 388, 394, 407, 416, 425, 445, 453, 455, 469, 469, 478, 483, 494, 497, 514, 522, 534, 541, 560, 579, 785, 797, 825, 834, 845, 848, 851, 856, 870, 877, 884, 884, 901, 904, 914, 930], "ζ = 1/2": [60, 60, 69, 69, 99, 99, 122, 122, 135, 135, 153, 153, 177, 177, 190, 190, 196, 196, 210, 210, 246, 246, 258, 258, 260, 260, 284, 284, 291, 291, 303, 303, 320, 320, 337, 337, 346, 346, 359, 359, 369, 369, 389, 389, 408, 408, 435, 435, 458, 458, 471, 471, 478, 478, 496, 496, 517, 517, 538, 538, 569, 569, 791, 791, 829, 829, 846, 846, 853, 853, 874, 874, 884, 884, 902, 902, 922, 922]}, "(0, 0, ζ)": {"ζ = 0": [0, 0, 0, 93, 104, 113, 119, 134, 135, 139, 143, 156, 162, 171, 175, 185, 207, 216, 225, 228, 232, 236, 258, 258, 261, 263, 272, 286, 289, 304, 304, 316, 323, 325, 328, 341, 341, 350, 355, 362, 370, 379, 389, 404, 407, 410, 420, 443, 445, 453, 467, 468, 479, 487, 492, 505, 512, 513, 524, 532, 564, 593, 783, 792, 807, 837, 845, 849, 849, 853, 858, 878, 883, 892, 901, 905, 929, 933], "ζ = 1/4*": [33, 37, 59, 85, 101, 108, 120, 129, 134, 140, 146, 155, 161, 175, 180, 185, 197, 212, 217, 220, 240, 244, 252, 257, 270, 271, 275, 278, 289, 304, 308, 313, 319, 319, 335, 339, 340, 351, 361, 363, 364, 375, 395, 403, 408, 411, 422, 437, 447, 454, 465, 470, 478, 487, 495, 496, 506, 525, 526, 534, 567, 588, 784, 791, 810, 830, 845, 846, 853, 855, 859, 875, 885, 890, 900, 902, 932, 935], "ζ = 1/2": [63, 63, 72, 72, 105, 105, 121, 121, 136, 136, 145, 145, 168, 168, 187, 187, 201, 201, 212, 212, 246, 246, 253, 253, 276, 276, 280, 280, 292, 292, 309, 309, 317, 317, 336, 336, 347, 347, 360, 360, 370, 370, 400, 400, 409, 409, 428, 428, 450, 450, 469, 469, 480, 480, 491, 491, 519, 519, 533, 533, 577, 577, 788, 788, 818, 818, 846, 846, 854, 854, 867, 867, 887, 887, 899, 899, 936, 936]}}, "density_of_states": {"bin_width_cm-1": 50, "percent_of_modes": [0, 4, 8, 10, 8, 10, 8, 9, 6, 9, 6, 2, 0, 0, 0, 3, 5, 8, 5]}, "mean_frequency_cm-1": 424, "mean_frequency_by_element_cm-1": {"Mg": 329, "As": 339, "O": 480}, "debye_temperature_of_the_mean_frequency_K": 813, "widest_gap_cm-1": 179, "branch_groups": [{"branches": 62, "range_cm-1": [0, 604], "kinetic_energy_percent": {"O": 55, "Mg": 29, "As": 16}}, {"branches": 16, "range_cm-1": [783, 951], "kinetic_energy_percent": {"O": 86, "As": 13}}], "zero_point_energy_meV_per_atom": 78.8, "vibrational_free_energy_meV_per_atom": {"50 K": 79, "100 K": 78, "200 K": 70, "298 K": 56, "600 K": -20, "1000 K": -175}, "vibrational_entropy_J_per_K_mol_atoms": {"50 K": 0.8, "100 K": 3.6, "200 K": 10.5, "298 K": 16.8, "600 K": 31.0, "1000 K": 42.9}, "isochoric_heat_capacity_J_per_K_mol_atoms": {"50 K": 2.1, "100 K": 6.5, "200 K": 13.6, "298 K": 17.6, "600 K": 22.4, "1000 K": 23.9}, "isochoric_specific_heat_at_298_K_J_per_g_K": 0.652, "mean_on_site_force_constant_N_per_m": {"Mg": 179, "As": 838, "O": 287}, "rms_displacement_along_one_axis_at_298_K_Å": {"Mg": 0.084, "As": 0.072, "O": 0.093}, "rms_displacement_along_one_axis_at_0_K_Å": {"Mg": 0.052, "As": 0.035, "O": 0.058}, "rms_displacement_by_axis_at_298_K_Å": {"Mg": {"a": 0.082, "b": 0.078, "c": 0.086}, "As": {"a": 0.066, "b": 0.072, "c": 0.075}, "O": {"a": 0.092, "b": 0.087, "c": 0.096}}}, "measured": ["Measured on Mg3(AsO4)2 (phase not stated): heat capacity 236.31 J/(mol K), or 18.178 J/(K·mol of atoms) (single crystal, 298.15 K).", "Measured on Mg3(AsO4)2 (phase not stated): heat capacity 236.31 J/(mol K) (single crystal, 298.15 K).", "Measured on Mg3(AsO4)2 (phase not stated): heat capacity 18.178 J/(K·mol of atoms) (single crystal, 298.15 K).", "Measured on Mg3(AsO4)2 (phase not stated): standard entropy 53.8 cal/(mol K).", "Measured on Mg3(AsO4)2 (phase not stated): standard entropy 225.1 J/(mol K), or 17.315 J/(K·mol of atoms) (single crystal, 298.15 K).", "Measured on Mg3(AsO4)2 (phase not stated): standard entropy 225.1 J/(mol K) (single crystal, 298.15 K)."], "structure": {"cell": {"a": 5.313, "b": 8.326, "c": 9.012, "beta": 120.39}, "sites": [["Mg", "2a", 0, 0, 0], ["Mg", "4e", 0.0028, 0.1428, 0.6033], ["As", "4e", 0.349, 0.6961, 0.3054], ["O", "4e", 0.1727, 0.6244, 0.7413], ["O", "4e", 0.2014, 0.5654, 0.1403], ["O", "4e", 0.2652, 0.6474, 0.4573], ["O", "4e", 0.2899, 0.199, 0.115]], "relaxed_in": "r²SCAN", "starting_structure": "a calculated one from the Materials Project"}, "ground_state": {"method": "r²SCAN", "program": "dft", "energy_above_hull_meV_per_atom": 7, "magnetic_order": "none"}, "notes_on_the_results": {"notes": ["The zone's boundary is listed only where a wave doubles the cell. The softest mode there has 40% of its kinetic energy on As, 40% on O and 20% on Mg, and moves the atoms mostly along c. O moves furthest.", "The remaining notes are on the crystal's structure and ground state.", "The crystal lies 7 meV per atom above another structure of this formula, one from the Materials Project in space group I-4."]}, "run_times": {"this_property": ["r²SCAN single point, 43 runs (26 atoms, 32 k-points): 25 to 43 s each on 4 vCPUs (Intel Xeon), summing to 24 min.", "r²SCAN single point, 143 runs (52 atoms, 16 k-points): 11 to 55 s each on 16 vCPUs (Intel Xeon), summing to 53 min.", "r²SCAN DFPT permittivity and Born charges with their ground state (26 atoms, 36 k-points, further k-points of its own for the field's response): 18 s on 16 vCPUs (Intel Xeon).", "phonopy, phonon spectrum and thermal properties from given force constants (26 atoms): 7 s on 4 vCPUs (AMD EPYC).", "phonopy, phonon density of states from given force constants (26 atoms): 3 s on 4 vCPUs (AMD EPYC).", "phonopy, phonon dispersion from given force constants (26 atoms): 1 s on 4 vCPUs (AMD EPYC).", "Together these used 16 vCPU-hours."]}}